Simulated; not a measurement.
{"series": "A film of tetragonal (P4mm) PbTiO₃ (001), 17 cation planes thick, ending in TiO₂, at the polar bulk's lattice, between two like electrodes", "what_changes": "both electrodes", "about": "These values are gathered from the members' own records, and the series may have further members that aren't given here. A pair of members is compared in the methods that have both. The methods disagree on it if two put it in opposite orders, each by more than any stated margin, and it's otherwise too close to tell if one is within that margin. Signs are counted likewise. A percentage is null where the mean size is within the margin. Agreement between methods doesn't show that they're right.", "quantities": [{"quantity": "the electron barrier at the top electrode, with the polarisation pointing towards it, with HSE06's band edges, in eV", "methods_and_checks": ["Each is a shorted, periodic stack at 0 K, relaxed in r²SCAN+rVV10 in VASP from one domain, with interfaces that the learned potential PET-MAD proposed. The other methods are single points on that structure. The electrodes are strained onto the film, by amounts and in cells that can differ between members. An alloy is one ordered arrangement. A stack with an electrode of pure Fe, Co or Ni has collinear spin, and any other has no spin, even if it's magnetic. A barrier is the distance from the Fermi level to the film's band edge, extrapolated to its outermost cations along the straight line of the electrostatic potential at its middle's atoms, whose slope is the field. In a polar (001) fluorite that line is fitted with a tail from each face, which falls to 31% a plane, so its field is the one that the middle would have without the faces' distortions. The values with HSE06's edges are r²SCAN+rVV10's, moved by HSE06's shift of the edge in the film's bulk, so for one bulk their changes are r²SCAN+rVV10's own. These ideal interfaces miss our marks against measured ones, which are rough, oxidised and full of defects. Our 52 barriers with HSE06's edges are a mean of 0.6 eV (28%) off, counting three that we couldn't calculate as wholly wrong, and their changes between electrodes 0.47 eV (94%), with 71% of signs right. In GaN the Fermi level always came out too near the valence band, by up to 1.2 eV. In our own tests, HSE06 in the whole stack differed from its edges alone by a mean of 0.15 eV, and by up to 0.7 (25%). An electrode twice as thick moved two stacks' barriers by up to 0.07 eV (3%), and Quantum ESPRESSO matched VASP's PBEsol barriers to a mean of 0.01 eV (under 1%). Faces of nearly the same energy can have very different barriers, and the search can miss a lower one. Between HfO₂, Hf₀.₅Zr₀.₅O₂ and ZrO₂ on one electrode, beyond the usual shift between those films, 30% of the barriers differed by over 0.25 eV (14% of their mean), and the worst by 2.5 eV, which can reverse the change on switching. So such a difference may come from the face that was found, and not from the film or electrode."]}, {"quantity": "the electron barrier at the top electrode, with the polarisation pointing towards it, in eV", "methods_and_checks": ["Each is a shorted, periodic stack at 0 K, relaxed in r²SCAN+rVV10 in VASP from one domain, with interfaces that the learned potential PET-MAD proposed. The other methods are single points on that structure. The electrodes are strained onto the film, by amounts and in cells that can differ between members. An alloy is one ordered arrangement. A stack with an electrode of pure Fe, Co or Ni has collinear spin, and any other has no spin, even if it's magnetic. A barrier is the distance from the Fermi level to the film's band edge, extrapolated to its outermost cations along the straight line of the electrostatic potential at its middle's atoms, whose slope is the field. In a polar (001) fluorite that line is fitted with a tail from each face, which falls to 31% a plane, so its field is the one that the middle would have without the faces' distortions. These ideal interfaces miss our marks against measured ones, which are rough, oxidised and full of defects. Our 52 barriers with HSE06's edges are a mean of 0.6 eV (28%) off, counting three that we couldn't calculate as wholly wrong, and their changes between electrodes 0.47 eV (94%), with 71% of signs right. In GaN the Fermi level always came out too near the valence band, by up to 1.2 eV. In our own tests, HSE06 in the whole stack differed from its edges alone by a mean of 0.15 eV, and by up to 0.7 (25%). An electrode twice as thick moved two stacks' barriers by up to 0.07 eV (3%), and Quantum ESPRESSO matched VASP's PBEsol barriers to a mean of 0.01 eV (under 1%). Faces of nearly the same energy can have very different barriers, and the search can miss a lower one. Between HfO₂, Hf₀.₅Zr₀.₅O₂ and ZrO₂ on one electrode, beyond the usual shift between those films, 30% of the barriers differed by over 0.25 eV (14% of their mean), and the worst by 2.5 eV, which can reverse the change on switching. So such a difference may come from the face that was found, and not from the film or electrode."]}, {"quantity": "the electron barrier at the top electrode, with the polarisation pointing away from it, with HSE06's band edges, in eV", "methods_and_checks": ["Each is a shorted, periodic stack at 0 K, relaxed in r²SCAN+rVV10 in VASP from one domain, with interfaces that the learned potential PET-MAD proposed. The other methods are single points on that structure. The electrodes are strained onto the film, by amounts and in cells that can differ between members. An alloy is one ordered arrangement. A stack with an electrode of pure Fe, Co or Ni has collinear spin, and any other has no spin, even if it's magnetic. A barrier is the distance from the Fermi level to the film's band edge, extrapolated to its outermost cations along the straight line of the electrostatic potential at its middle's atoms, whose slope is the field. In a polar (001) fluorite that line is fitted with a tail from each face, which falls to 31% a plane, so its field is the one that the middle would have without the faces' distortions. The values with HSE06's edges are r²SCAN+rVV10's, moved by HSE06's shift of the edge in the film's bulk, so for one bulk their changes are r²SCAN+rVV10's own. These ideal interfaces miss our marks against measured ones, which are rough, oxidised and full of defects. Our 52 barriers with HSE06's edges are a mean of 0.6 eV (28%) off, counting three that we couldn't calculate as wholly wrong, and their changes between electrodes 0.47 eV (94%), with 71% of signs right. In GaN the Fermi level always came out too near the valence band, by up to 1.2 eV. In our own tests, HSE06 in the whole stack differed from its edges alone by a mean of 0.15 eV, and by up to 0.7 (25%). An electrode twice as thick moved two stacks' barriers by up to 0.07 eV (3%), and Quantum ESPRESSO matched VASP's PBEsol barriers to a mean of 0.01 eV (under 1%). Faces of nearly the same energy can have very different barriers, and the search can miss a lower one. Between HfO₂, Hf₀.₅Zr₀.₅O₂ and ZrO₂ on one electrode, beyond the usual shift between those films, 30% of the barriers differed by over 0.25 eV (14% of their mean), and the worst by 2.5 eV, which can reverse the change on switching. So such a difference may come from the face that was found, and not from the film or electrode."]}, {"quantity": "the electron barrier at the top electrode, with the polarisation pointing away from it, in eV", "methods_and_checks": ["Each is a shorted, periodic stack at 0 K, relaxed in r²SCAN+rVV10 in VASP from one domain, with interfaces that the learned potential PET-MAD proposed. The other methods are single points on that structure. The electrodes are strained onto the film, by amounts and in cells that can differ between members. An alloy is one ordered arrangement. A stack with an electrode of pure Fe, Co or Ni has collinear spin, and any other has no spin, even if it's magnetic. A barrier is the distance from the Fermi level to the film's band edge, extrapolated to its outermost cations along the straight line of the electrostatic potential at its middle's atoms, whose slope is the field. In a polar (001) fluorite that line is fitted with a tail from each face, which falls to 31% a plane, so its field is the one that the middle would have without the faces' distortions. These ideal interfaces miss our marks against measured ones, which are rough, oxidised and full of defects. Our 52 barriers with HSE06's edges are a mean of 0.6 eV (28%) off, counting three that we couldn't calculate as wholly wrong, and their changes between electrodes 0.47 eV (94%), with 71% of signs right. In GaN the Fermi level always came out too near the valence band, by up to 1.2 eV. In our own tests, HSE06 in the whole stack differed from its edges alone by a mean of 0.15 eV, and by up to 0.7 (25%). An electrode twice as thick moved two stacks' barriers by up to 0.07 eV (3%), and Quantum ESPRESSO matched VASP's PBEsol barriers to a mean of 0.01 eV (under 1%). Faces of nearly the same energy can have very different barriers, and the search can miss a lower one. Between HfO₂, Hf₀.₅Zr₀.₅O₂ and ZrO₂ on one electrode, beyond the usual shift between those films, 30% of the barriers differed by over 0.25 eV (14% of their mean), and the worst by 2.5 eV, which can reverse the change on switching. So such a difference may come from the face that was found, and not from the film or electrode."]}, {"quantity": "the upward polarisation in the film's middle, as a share of the bulk's at the same strain, after relaxing from the upward state", "methods_and_checks": ["Each is a shorted, periodic stack at 0 K, relaxed in r²SCAN+rVV10 in VASP from one domain, with interfaces that the learned potential PET-MAD proposed. The other methods are single points on that structure. The electrodes are strained onto the film, by amounts and in cells that can differ between members. An alloy is one ordered arrangement. A stack with an electrode of pure Fe, Co or Ni has collinear spin, and any other has no spin, even if it's magnetic. The barriers' changes on switching also miss our mark. Eight are a mean of 0.7 eV (130%) from measured ones, which is worse than guessing no change. SrRuO₃'s screening length on BaTiO₃ is 2.1 and 3.4 times two measured ones. An electrode twice as thick moved two stacks' changes by 0.05 eV (14 and 10%). Faces of nearly the same energy can have very different barriers, and the search can miss a lower one. Between HfO₂, Hf₀.₅Zr₀.₅O₂ and ZrO₂ on one electrode, beyond the usual shift between those films, 30% of the barriers differed by over 0.25 eV (14% of their mean), and the worst by 2.5 eV, which can reverse the change on switching. So such a difference may come from the face that was found, and not from the film or electrode."], "members": [{"member": "Ag(001)", "note": "Its cell has 15 Å², with an electrode strained by up to 5%. It has doubts on the k-mesh. ", "r²SCAN+rVV10": 0.67}, {"member": "Al(001)", "note": "Its cell has 15 Å², with an electrode strained by up to 3%. It has doubts on the k-mesh and spin. "}, {"member": "Au(001)", "note": "Its cell has 15 Å², with an electrode strained by up to 6%. It has doubts on the k-mesh and carriers that may spill into the film in r²SCAN+rVV10.", "r²SCAN+rVV10": 0.82}, {"member": "Co-ended CoAl(001)", "note": "Its cell has 15 Å², with an electrode strained by up to 3%. It has doubts on the k-mesh. "}, {"member": "Cr(001)", "note": "Its cell has 15 Å², with an electrode strained by up to 3%. It has doubts on the k-mesh. "}, {"member": "Cu(001)", "note": "Its cell has 15 Å², with an electrode strained by up to 9%. It has doubts on the k-mesh. "}, {"member": "Fe(001)", "note": "Its cell has 15 Å², with an electrode strained by up to 4%. It has doubts on the k-mesh and a barrier that electrons in the film probably pin. "}, {"member": "Ir(001)", "note": "Its cell has 15 Å², with an electrode strained by up to 1%. It has doubts on the k-mesh. ", "r²SCAN+rVV10": 0.83}, {"member": "Ir-ended IrAl(001)", "note": "Its cell has 15 Å², with an electrode strained by up to 8%. It has doubts on the k-mesh. "}, {"member": "Ni-ended NiAl(001)", "note": "Its cell has 15 Å², with an electrode strained by up to 4%. It has doubts on the k-mesh. "}, {"member": "Pd(001)", "note": "Its cell has 15 Å², with an electrode strained by up to 1%. It has doubts on spin and carriers that may spill into the film in r²SCAN+rVV10.", "r²SCAN+rVV10": 0.82}, {"member": "Pt(001)", "note": "Its cell has 15 Å², with an electrode strained by up to 1%. It has doubts on a band edge that may pin a lower method."}, {"member": "Rh(001)", "note": "Its cell has 15 Å², with an electrode strained by up to 2%. It has doubts on the k-mesh. "}, {"member": "Rh-ended RhAl(001)", "note": "Its cell has 15 Å², with an electrode strained by up to 8%. It has doubts on the k-mesh. "}, {"member": "Ru-ended RuAl(001)", "note": "Its cell has 15 Å², with an electrode strained by up to 8%. It has doubts on the k-mesh. ", "r²SCAN+rVV10": 0.83}, {"member": "SrO-ended SrIrO₃(001)", "note": "Its cell has 15 Å², with an electrode strained by up to 2%. It has doubts on the k-mesh and carriers that may spill into the film in r²SCAN+rVV10.", "r²SCAN+rVV10": 0.6}, {"member": "SrO-ended SrMoO₃(001)", "note": "Its cell has 15 Å², with an electrode strained by up to 3%. It has doubts on the k-mesh. "}, {"member": "SrO-ended SrNbO₃(001)", "note": "Its cell has 15 Å², with an electrode strained by up to 4%. It has doubts on the k-mesh and spin. "}, {"member": "SrO-ended SrRuO₃(001)", "note": "Its cell has 15 Å², with an electrode strained by up to 1%. It has doubts on the k-mesh, spin and carriers that may spill into the film in r²SCAN+rVV10."}, {"member": "SrO-ended SrVO₃(001)", "note": "Its cell has 15 Å², with an electrode strained by up to 2%. It has doubts on the k-mesh and spin. ", "r²SCAN+rVV10": 0.67}, {"member": "TiN(001)", "note": "Its cell has 15 Å², with an electrode strained by up to 8%. It has doubts on the k-mesh. ", "r²SCAN+rVV10": 0.87}, {"member": "V(001)", "note": "Its cell has 15 Å², with an electrode strained by up to 8%. It has doubts on the k-mesh and spin. "}, {"member": "VN(001)", "note": "Its cell has 15 Å², with an electrode strained by up to 5%. It has doubts on the k-mesh and spin. "}]}, {"quantity": "the top electrode's electron barrier with the polarisation pointing away from it, less that with it pointing towards it, in eV", "methods_and_checks": ["Each is a shorted, periodic stack at 0 K, relaxed in r²SCAN+rVV10 in VASP from one domain, with interfaces that the learned potential PET-MAD proposed. The other methods are single points on that structure. The electrodes are strained onto the film, by amounts and in cells that can differ between members. An alloy is one ordered arrangement. A stack with an electrode of pure Fe, Co or Ni has collinear spin, and any other has no spin, even if it's magnetic. A barrier is the distance from the Fermi level to the film's band edge, extrapolated to its outermost cations along the straight line of the electrostatic potential at its middle's atoms, whose slope is the field. In a polar (001) fluorite that line is fitted with a tail from each face, which falls to 31% a plane, so its field is the one that the middle would have without the faces' distortions. A cubic electrode on a perovskite starts from one registry in both polarities, and otherwise each polarity has its own lowest interfaces. A change in their bonding can outweigh the imperfect screening, and reverse the sign. The barriers' changes on switching also miss our mark. Eight are a mean of 0.7 eV (130%) from measured ones, which is worse than guessing no change. SrRuO₃'s screening length on BaTiO₃ is 2.1 and 3.4 times two measured ones. An electrode twice as thick moved two stacks' changes by 0.05 eV (14 and 10%). Faces of nearly the same energy can have very different barriers, and the search can miss a lower one. Between HfO₂, Hf₀.₅Zr₀.₅O₂ and ZrO₂ on one electrode, beyond the usual shift between those films, 30% of the barriers differed by over 0.25 eV (14% of their mean), and the worst by 2.5 eV, which can reverse the change on switching. So such a difference may come from the face that was found, and not from the film or electrode."]}, {"quantity": "the top electrode's effective screening length, in Å", "methods_and_checks": ["Each is a shorted, periodic stack at 0 K, relaxed in r²SCAN+rVV10 in VASP from one domain, with interfaces that the learned potential PET-MAD proposed. The other methods are single points on that structure. The electrodes are strained onto the film, by amounts and in cells that can differ between members. An alloy is one ordered arrangement. A stack with an electrode of pure Fe, Co or Ni has collinear spin, and any other has no spin, even if it's magnetic. A barrier is the distance from the Fermi level to the film's band edge, extrapolated to its outermost cations along the straight line of the electrostatic potential at its middle's atoms, whose slope is the field. In a polar (001) fluorite that line is fitted with a tail from each face, which falls to 31% a plane, so its field is the one that the middle would have without the faces' distortions. The effective screening length is ε₀ times the barrier's change on switching, over the displacement field's. A cubic electrode on a perovskite starts from one registry in both polarities, and otherwise each polarity has its own lowest interfaces. A change in their bonding can outweigh the imperfect screening, and reverse the sign. The barriers' changes on switching also miss our mark. Eight are a mean of 0.7 eV (130%) from measured ones, which is worse than guessing no change. SrRuO₃'s screening length on BaTiO₃ is 2.1 and 3.4 times two measured ones. An electrode twice as thick moved two stacks' changes by 0.05 eV (14 and 10%). Faces of nearly the same energy can have very different barriers, and the search can miss a lower one. Between HfO₂, Hf₀.₅Zr₀.₅O₂ and ZrO₂ on one electrode, beyond the usual shift between those films, 30% of the barriers differed by over 0.25 eV (14% of their mean), and the worst by 2.5 eV, which can reverse the change on switching. So such a difference may come from the face that was found, and not from the film or electrode."]}, {"quantity": "the field along the polarisation, in MV/cm", "methods_and_checks": ["Each is a shorted, periodic stack at 0 K, relaxed in r²SCAN+rVV10 in VASP from one domain, with interfaces that the learned potential PET-MAD proposed. The other methods are single points on that structure. The electrodes are strained onto the film, by amounts and in cells that can differ between members. An alloy is one ordered arrangement. A stack with an electrode of pure Fe, Co or Ni has collinear spin, and any other has no spin, even if it's magnetic. A barrier is the distance from the Fermi level to the film's band edge, extrapolated to its outermost cations along the straight line of the electrostatic potential at its middle's atoms, whose slope is the field. In a polar (001) fluorite that line is fitted with a tail from each face, which falls to 31% a plane, so its field is the one that the middle would have without the faces' distortions. A cubic electrode on a perovskite starts from one registry in both polarities, and otherwise each polarity has its own lowest interfaces. A change in their bonding can outweigh the imperfect screening, and reverse the sign. The barriers' changes on switching also miss our mark. Eight are a mean of 0.7 eV (130%) from measured ones, which is worse than guessing no change. SrRuO₃'s screening length on BaTiO₃ is 2.1 and 3.4 times two measured ones. An electrode twice as thick moved two stacks' changes by 0.05 eV (14 and 10%). Faces of nearly the same energy can have very different barriers, and the search can miss a lower one. Between HfO₂, Hf₀.₅Zr₀.₅O₂ and ZrO₂ on one electrode, beyond the usual shift between those films, 30% of the barriers differed by over 0.25 eV (14% of their mean), and the worst by 2.5 eV, which can reverse the change on switching. So such a difference may come from the face that was found, and not from the film or electrode."]}]}